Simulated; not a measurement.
{"formula": "KNa2MgH5", "space_group": "Immm", "property": "spin–orbit splittings at the band edges", "method": {"name": "r²SCAN with spin–orbit coupling", "program": "dft", "known_error": "In our tests on 11 semiconductors with no atom heavier than tellurium, r²SCAN's split-off energies were typically 5% under the measured ones (in Carrier and Wei, arXiv:cond-mat/0403409), while its gaps are usually too narrow, and its spin splittings have had only one test against measurement (Sakano et al., arXiv:1205.3005)."}, "notes": ["The bands, and so the gap, were made self-consistent with spin–orbit coupling, with no atom moved.", "The crystal has an inversion, which with time reversal keeps every level twofold, so no band's spins are split.", "Coordinates of k are in the reciprocal axes of the conventional cell.", "The remaining notes are on the crystal's structure and ground state.", "The gap in r²SCAN is typically 20 to 30% too narrow, by our tests."], "structure": {"cell": {"a": 3.821, "b": 5.875, "c": 11.141}, "sites": [["K", "2a", 0, 0, 0], ["Na", "4j", 0.5, 0, 0.2839], ["Mg", "2c", 0.5, 0.5, 0], ["H", "2d", 0.5, 0, 0.5], ["H", "8l", 0, 0.2318, 0.3689]], "relaxed_in": "r²SCAN", "starting_structure": "a calculated one from the Alexandria database"}, "values": {"r²SCAN_gap_without_the_coupling_eV": 3.46, "r²SCAN_gap_with_the_coupling_eV": 3.46, "valence_top_at": "near k = (0.33, 0, 1)", "conduction_bottom_at": "near k = (0.32, 0, 0.01)", "valence_spin_splitting_meV": 0, "valence_spin_splitting_coefficient_α_eV_Å": 0, "conduction_spin_splitting_meV": 0, "conduction_spin_splitting_coefficient_α_eV_Å": 0}, "ground_state": {"method": "r²SCAN", "program": "dft", "energy_above_hull_meV_per_atom": 24, "magnetic_order": "none"}, "notes_on_the_results": {"notes": ["Without the coupling, neither edge is a threefold level that lies clear of the other bands, so no split-off energy is given."]}, "run_times": {"this_property": ["r²SCAN+SOC single point with band energies (9 atoms, 64 k-points, with a search for the band edges over many further k-points): 6 s on 16 vCPUs (Intel Xeon)."]}}